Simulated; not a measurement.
{"formula": "K4U3S10", "space_group": "I4mm", "property": "orbital make-up of the electronic states", "method": {"name": "r²SCAN+rVV10, with Löwdin's projections of the states", "program": "our DFT code", "known_error": "In our tests on 61 crystals, our DFT code and VASP agreed within 0.05 eV on a centre and 1 point on a share nine times in ten, but another choice of orbitals often changes a share by 10 to 60% of itself, and typically moves a centre by 0.1 eV, or by 0.3 for an early metal's d and 0.7 for a metal's p."}, "notes": ["Our DFT code projects the states on free atoms' orbitals, made orthogonal by Löwdin's method, and our own script averages over energy, so counts and shares are approximate.", "The remaining notes are on the crystal's structure and ground state.", "A partly filled 5f shell has several states in r²SCAN, and a calculation can end in one that is up to 0.1 eV per atom above the lowest, with another gap and another ranking of the magnetic orders. An order of the 5f electrons can distort a crystal far more here than it really does: in our tests it strained a cubic one by 3.5%.", "The ground state's moments on uranium are the spins alone, without the orbital moments that spin–orbit coupling brings. The real moments on uranium, and their order, may be quite different, or they may vanish.", "r²SCAN puts the filled 5f levels of uranium too high and the empty ones too low, which can close a gap, and then makes its magnetic order unreliable.", "r²SCAN+rVV10 can give a metal moments that are too large, or that the real one lacks, and can choose the wrong order."], "structure": {"cell": {"a": 5.163, "c": 36.255}, "sites": [["K", "2a", 0, 0, 0], ["K", "2a", 0, 0, 0.1282], ["K", "2a", 0, 0, 0.2693], ["K", "2a", 0, 0, 0.4046], ["U", "2a", 0, 0, 0.5574], ["U", "2a", 0, 0, 0.7007], ["U", "2a", 0, 0, 0.8436], ["S", "2a", 0, 0, 0.4896], ["S", "2a", 0, 0, 0.6316], ["S", "2a", 0, 0, 0.7745], ["S", "2a", 0, 0, 0.9101], ["S", "4b", 0, 0.5, 0.0622], ["S", "4b", 0, 0.5, 0.2042], ["S", "4b", 0, 0.5, 0.3422]], "relaxed_in": "r²SCAN+rVV10", "starting_structure": "a calculated one from the Alexandria database"}, "values": {"filled_shells": null, "shares_at_the_fermi_level_percent": null}, "ground_state": {"method": "r²SCAN+rVV10", "program": "our DFT code", "energy_above_hull_meV_per_atom": 51, "magnetic_order": "ferrimagnetic", "kind_of_order_is_decided_in_this_method": false}, "notes_on_the_results": {"notes": ["A run for this analysis departs from the ground state's: a moment differs by 0.34 μB. So one of the two isn't converged, or they are in different states. For that reason its figures, which follow, don't count as the crystal's values. Filled states per atom, of the shells that this analysis covers, with their centre, and in brackets their mean energies around the 10% and the 90% mark: K 3p, 6.0 electrons at −13.47 eV (−13.74 to −13.16); U 6d, 2.8 electrons at −4.90 eV (−12.36 to −2.18); U 5f, 2.8 electrons at −1.58 eV (−2.87 to −0.23); S 3p, 4.5 electrons at −2.30 eV (−3.84 to −0.99). Energies are from the Fermi level, and states are counted down to −12 eV, or −17 for K 3p, U 6d and S 3p. A shell may have gaps between its marks, and a little weight in a distant band can pull either one far out. The d shell of U is wide enough to take in part of its neighbours' states, so its count can be too high. In reality the 5f states of U are much changed by spin–orbit coupling and by correlation, which are left out, so their figures are only a rough guide.", "A run for this analysis departs from the ground state's: a moment differs by 0.34 μB. So one of the two isn't converged, or they are in different states. For that reason its figures, which follow, don't count as the crystal's values. States at the Fermi level, per eV and per atom of each element: U 6d 0.005, U 5f 1.932 and S 3p 0.005. So the states there are 98% U 5f, 1% S 3p and 1% in other orbitals. All the states, of both spins, per eV and atom: 0.347 at the Fermi level. Below it they average 0.178 over 0.3 eV and 0.588 over 1.5 eV, and above it 0.567 and 0.861. Within 1.5 eV of the Fermi level, and averaged over about 0.1 eV, that density is highest (1.39) at the upper end of that range. It is lowest (0.035) at −0.20 eV. The empty d shell of K isn't projected on, though those of Ca, Sr and Ba are. So the other atoms' figures take in part of that weight, and can read up to about a fifth higher than they would beside one of those three. In reality the 5f states of U are much changed by spin–orbit coupling and by correlation, which are left out, so their figures are only a rough guide.", "The remaining notes are on the crystal's structure and ground state.", "The crystal's relaxation began in space group I4/mmm with 17 atoms in the primitive cell, and didn't keep that symmetry."]}, "run_times": {"this_property": ["Our DFT code, r²SCAN+rVV10 single point with density of states, 2 runs (17 atoms, 13×13×13 k-mesh for the density of states, spin-polarised): 14 min (11×11×11 k-mesh) and 16 min (7×7×7 k-mesh) on 16 vCPUs (Intel Xeon)."]}}